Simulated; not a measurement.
{"formula": "BaMnSe3", "space_group": "C2/c", "property": "band gap", "method": {"name": "HSE06, without phonons or spin–orbit coupling", "program": "dft", "known_error": "In our tests on 44 magnetic insulators of 3d metals, HSE06 missed the measured gap, mostly an edge of absorption, by 0.7 eV on average, and was usually too wide."}, "notes": ["Whether the gap is direct is judged in the zone of the magnetic cell, which is twice as large as the crystal's primitive cell and folds its bands.", "HSE06 can hold up moments and open a false gap in a compound that is really a metal, as many with one d electron or a mixed valence are.", "The remaining notes are on the crystal's structure and ground state.", "r²SCAN+rVV10 can choose the wrong magnetic order, or give one to a crystal that really has none."], "caution": "The crystal's structure or ground state is in some doubt; see the notes after the results.", "values": {"band_gap_eV": 0.18, "gap_type": "indirect", "least_direct_gap_eV": 0.22}, "structure": {"cell": {"a": 6.94, "b": 11.936, "c": 6.115, "beta": 97.02}, "sites": [["Ba", "4e", 0, 0.3296, 0.25], ["Mn", "4a", 0, 0, 0], ["Se", "4e", 0, 0.8345, 0.25], ["Se", "8f", 0.2476, 0.0797, 0.2839]], "relaxed_in": "r²SCAN+rVV10", "starting_structure": "a calculated one from the Open Quantum Materials Database"}, "ground_state": {"method": "r²SCAN+rVV10", "program": "dft", "energy_above_hull_meV_per_atom": 26, "band_gap_eV": 0.06, "magnetic_order": "antiferromagnetic"}, "notes_on_the_results": {"notes": ["The remaining notes are on the crystal's structure and ground state.", "Calculated moments can open a gap as narrow as this crystal's in one that is really a metal, as r²SCAN's do in TaSe₂, though a real gap may also be wider."]}, "run_times": {"this_property": ["HSE06 single point with band energies, 6 runs (20 atoms, 18 k-points, spin-polarised): from 53 s (bands at 5 k-points) to 70 s (bands at 10 k-points) on 32 vCPUs (AMD EPYC), summing to 6.0 min.", "PBEsol+U single point, 6 runs (20 atoms, 6 k-points, spin-polarised): 12 to 15 s each on 4 vCPUs (AMD EPYC), summing to 83 s.", "PBEsol+U search for the lowest filling of the orbitals (20 atoms, 6 k-points, spin-polarised, light settings): 33 s on 4 vCPUs (AMD EPYC).", "Together these used 3.3 vCPU-hours."]}}